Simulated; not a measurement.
{"formula": "SmBiW2O9", "space_group": "Pnma", "property": "relaxed structure and ground state", "method": {"name": "MS2", "program": "VASP 6.6.1", "in_general": "The crystal is relaxed with density functional theory in VASP, a plane-wave PAW code, using MS2, a meta-GGA functional, with spin. DFT starts from a learned potential's guess (PET-MAD or PET-OMat) where that lies near the starting structure, and from the starting structure too where the guess goes far. A few collinear magnetic orders are tried wherever a moment survives, and the relaxation keeps the starting symmetry unless such an order lowers it. All this is at 0 K, for perfectly ordered crystals, without zero-point energy, spin–orbit coupling, a Hubbard U or long-range dispersion forces. VASP gives the energies, forces and stresses, and our own optimiser moves the atoms and the cell, with the stress corrected for the finite cutoff. In our tests, runs on one structure settled in states up to 0.17 eV per atom apart, and volumes were up to 8% too small.", "caveats": ["Sm's empty 4f level may really lie below the conduction band, and narrow the gap.", "Holding 4f in the core can leave false steps in formation energy against La and Lu, which keep it in the valence. We haven't measured them in MS2. A frozen 4f shell overstates the lanthanides' contraction. In our r²SCAN tests against measured cells, insulators' volumes were typically 2% too large with Pr or Nd and 1 to 2% too small with Dy to Tm, against 0.5% too large with Y, La or Lu.", "Spin–orbit coupling, which is left out, may narrow this gap. In our tests on 266 insulators with bismuth, pooled over methods from PBE and r²SCAN to hybrids and G₀W₀, it took 0.45 eV off the gap in the median, and up to 1.7.", "Our PAW files hold the 4f electrons of Sm in the core, as those of a trivalent ion, so its 4f moments and levels are left out unless a method treats that shell by name."]}, "notes": ["Sm is calculated as trivalent, with its 4f electrons held in the core, so their moment and levels are left out.", "Holding 4f in the core can leave false steps in formation energy against La and Lu, which keep it in the valence. We haven't measured them in MS2. A frozen 4f shell overstates the lanthanides' contraction. In our r²SCAN tests against measured cells, insulators' volumes were typically 2% too large with Pr or Nd and 1 to 2% too small with Dy to Tm, against 0.5% too large with Y, La or Lu. Sm's empty 4f level may really lie below the conduction band, and narrow the gap."], "structure": {"cell": {"a": 32.47, "b": 5.661, "c": 3.977}, "sites": [["Sm", "4c", 0.1668, 0.25, 0.2345], ["Bi", "4c", 0.0271, 0.25, 0.7921], ["W", "4c", 0.2936, 0.25, 0.2988], ["W", "4c", 0.4219, 0.25, 0.7945], ["O", "4c", 0.2398, 0.25, 0.2269], ["O", "4c", 0.2976, 0.25, 0.747], ["O", "4c", 0.4278, 0.25, 0.2442], ["O", "8d", 0.0285, 0.5212, 0.2367], ["O", "8d", 0.1116, 0.5036, 0.2355], ["O", "8d", 0.1789, 0.0247, 0.7311]], "relaxed_in": "MS2", "starting_structure": "a measured one from the Crystallography Open Database", "before_relaxation": {"space_group": "Pnma", "cell": {"a": 32.38, "b": 5.664, "c": 3.996}, "sites": [["Sm", "4c", 0.1665, 0.25, 0.236], ["Bi", "4c", 0.0275, 0.25, 0.7956], ["W", "4c", 0.294, 0.25, 0.3001], ["W", "4c", 0.4223, 0.25, 0.7982], ["O", "4c", 0.241, 0.25, 0.225], ["O", "4c", 0.2981, 0.25, 0.74], ["O", "4c", 0.4281, 0.25, 0.238], ["O", "8d", 0.028, 0.5203, 0.2371], ["O", "8d", 0.111, 0.5039, 0.24], ["O", "8d", 0.1787, 0.024, 0.733]]}}, "values": {"volume_Å3_per_atom": 14.06, "density_g_per_cm3": 7.91, "formation_energy_eV_per_atom": -2.313, "band_gap_eV": 3.22, "least_direct_gap_eV": 3.34, "magnetic_order_without_4f_moments": "none"}, "measured": ["Measured at an unlisted temperature: a = 32.380 Å, b = 5.664 Å and c = 3.996 Å (Li et al., Dalton Transactions, 2011; COD 7016237). The relaxed volume is 0.2% smaller. In the measured cell, the relaxed fractional coordinates put every atom within 0.04 Å of its measured place."], "notes_on_the_results": {"notes": ["Relaxed SmBiW₂O₉: space group Pnma, 52 atoms in the primitive cell, 14.06 Å³ per atom, 7.91 g/cm³", "Neighbours: Sm has 7 O at 2.30 to 2.41 Å [2 more O at 3.06 Å]. Bi has 6 O (2 at 2.22, 2 at 2.34 and 2 at 2.69 Å) [2 more O at 3.19 Å]. W1 has 5 O (4 at 1.77 to 1.81 and 1 at 2.20 Å) [WO₅ trigonal bipyramid]. W2 has 6 O (3 at 1.79 to 1.80 and 3 at 2.08 to 2.20 Å) [WO₆ octahedron, uneven bonds, angles 77 to 103°]. O1 and O5 have 1 W at 1.77 to 1.79 Å and 1 Sm at 2.30 to 2.37 Å. O2 and O3 have 2 W (1 at 1.79 to 1.80 and 1 at 2.20 Å) (169 to 172° apart). O4 has 1 W at 2.08 Å and 3 Bi (1 at 2.22, 1 at 2.34 and 1 at 2.69 Å). O6 has 1 W at 1.81 Å and 2 Sm at 2.38 and 2.41 Å. The shortest Bi–W distance is 3.43 Å, Sm–W 3.56 Å, Bi–Bi 3.72 Å, Sm–Sm 3.98 Å and W–W 3.98 Å.", "DFT ends in this structure both from the starting structure and from a learned potential's guess.", "Formation energy: −2.313 eV per atom, from rhombohedral Sm (space group R-3m), rhombohedral Bi (space group R-3m), bcc W (space group Im-3m) and O₂ molecules.", "Magnetism: no moments survive from a start with parallel spins. Sm's 4f moment is left out, since its 4f electrons are held in the core.", "Band gap (MS2): 3.22 eV, indirect, from a point near k = (0.33, 0.38, 0.5) to Γ. The least direct gap is 3.34 eV, at a point near k = (0, 0, 0.44). Spin–orbit coupling, which is left out, may narrow this gap. In our tests on 266 insulators with bismuth, pooled over methods from PBE and r²SCAN to hybrids and G₀W₀, it took 0.45 eV off the gap in the median, and up to 1.7. Here k is in the reciprocal axes of the conventional cell."]}, "run_times": {"this_calculation": ["The learned potential PET-OMat, first guess at the structure, which DFT may not use (52 atoms): 18 s on 4 vCPUs (AMD EPYC).", "VASP, MS2 single point, 3 runs (52 atoms): from 25 min (36 k-points) to 34 min (18 k-points, spin-polarised, light settings) on 16 vCPUs, summing to 91 min.", "The learned potential PET-OMat, finite-difference Hessian to precondition DFT's relaxation, 2 runs (52 atoms): 15 to 22 s each on 4 vCPUs (AMD EPYC).", "VASP, MS2 relaxation, 2 runs (52 atoms, 7 steps): 47 min (12 k-points) and 2.0 h (18 k-points) on 16 vCPUs.", "VASP, MS2 single point with band energies (52 atoms, 20 k-points, bands at 115 k-points): 2.8 h on 16 vCPUs (AMD EPYC).", "Together these used 114 vCPU-hours."]}}